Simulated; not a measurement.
{"guest": "Cl", "face": "Pd(100)", "about": "Cl on the face and between the atoms under it. That bears on whether it gathers at the face of a growing film of Pd, or is buried in it.", "coverage": "1 Cl atom in the cell, or 1.6 on each nm²", "method": "Plane-wave PAW DFT in VASP 6.6.1, with its usual datasets at 450 eV. rev-vdW-DF2 made the structures, from the proposals of the learned potential PET-MAD. RPBE, BEEF-vdW and r²SCAN+rVV10 are single points on those, with all lengths scaled to each one's own lattice. The face is an ideal one, in a small cell with no other defect, and energies are electronic unless they say otherwise. The slab is Pd48, 9.7 Å thick with its lowest 16 atoms held, in a cell of 0.61 nm² by 23.3 Å. Its k-mesh is 3×3 for structures and 5×5 for energies, which are extrapolated from a Gaussian smearing of 0.2 eV, and have a dipole correction. The slab's runs have no spin, and each state was tested for a magnet from one start in rev-vdW-DF2. Against rev-vdW-DF2's, lengths are +1.8% in RPBE, +1.8% in BEEF-vdW, -0.3% in r²SCAN+rVV10. A depth is measured from the surface that a ball of radius 4 Å traces as it rolls over the film's nuclei. An atom is on the face where that is negative, shallow down to 2.15 Å, and deep from there to 4.3 Å.", "search": "PET-MAD relaxed 46 starts of the atom, on the face and under it, and found 4 minima that leave the other atoms on their sites. DFT relaxed the lowest few of each zone, and also started in up to three shallow holes where PET-MAD has no minimum. A zone's state is the lowest that ended there. Any structure in which whole planes of the film had slid was set aside, even if lower, since these values are for the unfaulted film.", "known_errors": ["Our check against measurements, mostly quoted ones, had only lone atoms in pure metals, with no halogen and only two on a lattice site. It added the interstitials' zero-point energies. For the deepest H's energy against the enthalpy of solution in the bulk, in 14 cases (H), rev-vdW-DF2 was off by a mean 0.11 eV (24% of their mean size), and by 21% in the changes between them, which met our mark. The first figure is 42% in RPBE, 52% in BEEF-vdW and 23% in r²SCAN+rVV10. For the face's state against the deepest, beside the enthalpy of segregation, in 15 cases (C, S, Si and H), rev-vdW-DF2 was off by a mean 0.29 eV (23% of their mean size), and by 56% in the changes between them, which missed our mark. The first figure is 25% in RPBE, 25% in BEEF-vdW and 30% in r²SCAN+rVV10. Those on a lattice site were off by 0.70 eV (50%) and 0.75 eV (79%), against measurements that we had marked beforehand as weak.", "In random samples, the differences between a case's states and tops moved by a mean 0.01 eV (1% of their mean size) and at most 0.10 eV, in 174 cases, with two more k-points each way in rev-vdW-DF2. Lone atoms' formation energies then moved by a mean 0.01 eV (1% of their mean size) and at most 0.14 eV, in 171 cases. The Bader charges' grid wasn't tested.", "Our DFT code, a second code with its own datasets, differed on the energies between states and tops by a mean 0.02 eV (1% of their mean size) and at most 0.14 eV, in 122 cases, and in r²SCAN+rVV10 by a mean 0.02 eV (1% of their mean size) and at most 0.15 eV, in 122 cases. It didn't repeat the formation energies.", "On lattice sites, a larger slab moved those differences in rev-vdW-DF2 by a mean 0.11 eV (13% of their mean size) and at most 0.53 eV, in 18 cases, and the formation energies by a mean 0.09 eV (5% of their mean size) and at most 0.59 eV, in 20 cases.", "Between the atoms, a larger slab moved those differences in rev-vdW-DF2 by a mean 0.08 eV (4% of their mean size) and at most 0.37 eV, in 9 cases, and the formation energies by a mean 0.05 eV (4% of their mean size) and at most 0.20 eV, in 9 cases.", "With three times the starts, on the same potential, 1 of 119 states and 1 of 15 tops were new or over 0.05 eV lower."], "states": {"on the face": {"formation_energy_eV": {"from": "HCl less ½ H2, in the gas", "rev-vdW-DF2": -1.3, "RPBE": -0.68, "BEEF-vdW": -0.94, "r²SCAN+rVV10": -1.44, "range": "0.76 eV, 70% of their mean size", "signs": "agree"}, "in_rev-vdW-DF2": {"depth_Å": -2.05, "height_over_the_clean_face's_outermost_atoms_Å": 1.54, "nearest_neighbours_Å": {"Pd": [2.52, 2.52, 2.52, 2.52]}, "bader_charge_e": -0.35, "largest_move_of_a_film_atom_Å": 0.07, "strain_energy_of_the_film_without_its_guests_on_the_structures_mesh_eV": 0.07, "wavenumbers_cm-1": "108 111 184", "it_and_its_neighbours_Å": "Cl 0.00 0.00 1.54; Pd -2.01 0.00 0.03; Pd 0.00 2.01 0.03; Pd 0.00 -2.01 0.03; Pd 2.01 0.00 0.03"}}, "shallow": "No minimum was found that leaves the other atoms on their sites. DFT's starts there ended 3 on the face and 1 with one of the film's atoms moved by over 1.5 Å. The lowest structure at that depth, with one of the film's atoms moved by over 1.5 Å, lies +3.57 eV from the state on the face, in rev-vdW-DF2 on the structures' mesh.", "deep": "No minimum was found that leaves the other atoms on their sites. DFT's starts there ended 1 with one of the film's atoms moved by over 1.5 Å. The lowest structure at that depth, with one of the film's atoms moved by over 1.5 Å, lies +4.67 eV from the state on the face, in rev-vdW-DF2 on the structures' mesh."}, "run_times": ["rev-vdW-DF2 single points on a crystal at several volumes in VASP (1 atoms): 374 s on 16 vCPUs (AMD EPYC).", "RPBE single points on a crystal at several volumes in VASP (1 atoms): 25 s on 16 vCPUs (AMD EPYC).", "BEEF-vdW single points on a crystal at several volumes in VASP (1 atoms): 225 s on 16 vCPUs (Intel Xeon).", "r²SCAN+rVV10 single points on a crystal at several volumes in VASP (1 atoms): 84 s on 16 vCPUs (AMD EPYC).", "a search with the learned potential PET-MAD, 3 runs (48 to 49 atoms): 53 to 104 s each on 16 vCPUs (AMD EPYC).", "rev-vdW-DF2 relaxation of a slab in VASP, with the learned potential PET-MAD choosing the steps, 9 runs (48 to 49 atoms): 408 to 2,654 s each on 16 vCPUs (AMD EPYC, Intel Xeon).", "rev-vdW-DF2 single point on a slab in VASP, with Bader's charges by critic2, 2 runs (48 to 49 atoms): 614 to 722 s each on 16 vCPUs (AMD EPYC, Intel Xeon).", "RPBE, BEEF-vdW and r²SCAN+rVV10 single points on a slab in VASP, 2 runs (48 to 49 atoms): 2,596 to 4,991 s each on 16 vCPUs (AMD EPYC).", "rev-vdW-DF2 test for spin in VASP (48 atoms): 1,107 s on 16 vCPUs (AMD EPYC).", "rev-vdW-DF2 test for spin, force constants of a guest, and single point without it in VASP (49 atoms): 1,733 s on 16 vCPUs (AMD EPYC).", "rev-vdW-DF2 relaxation of a molecule, and its single points in four functionals, in VASP, 2 runs (2 atoms): 132 to 182 s each on 16 vCPUs (AMD EPYC)."]}